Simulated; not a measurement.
{"material": "amorphous Ge₂₆Sb₁₃Te₅₅S₆", "family": "selector and phase-change alloys", "design": {"base": "Te", "second": "Sb", "second_percent": 13, "third": "Ge", "third_percent": 26, "fourth": "S", "fourth_percent": 6}, "nominal_atomic_percent": {"Ge": 26.0, "S": 6.0, "Sb": 13.0, "Te": 55.0}, "method": "One cell of this glass, which learned potentials quenched from the melt and DFT then relaxed. One cell's values scatter about the glass's. The melts were cooled under a load, which was chosen to bring six trial glasses near their measured densities. So fast a quench leaves more disorder than a real glass has, and the composition may really crystallise or unmix. The cells were relaxed in r²SCAN+rVV10 at one k-point, without spin, first by VASP and then more tightly by our DFT code, which moved this cell's atoms by up to 0.03 Å. The density, the neighbours, the spectrum and HSE06's levels are our DFT code's, of the cells as it left them. The moduli, the formation energy and any dielectric constant are VASP's, of the cells as VASP had left them. A cell counts as relaxed if no force is over 0.15 eV/Å. A learned potential proposes how the ions follow a strain or a field, and directions in which it slides are pinned. That can leave one cell's modulus a fifth too high. The moduli are Voigt's averages, an upper bound. Neighbours are counted within 0.4 Å of the sum of their covalent radii but not across four-membered rings, and their means are over the atoms. The mean bond length averages each kind of bond's median. The formation energy is from the elements' crystals and molecules, whose runs had their own cutoff and k-meshes, with no correction. The electrons' responses are plain r²SCAN's. The spectrum is our DFT code's, of independent electrons on a 2×2×2 mesh, with the empty bands raised by HSE06's shift. Tauc's line is fitted where α is 100,000 to 400,000 per cm. The index is at 1550 nm, from that spectrum alone. The index leaves out the defects' absorption, below the Tauc gap or under 0.25 eV in r²SCAN. A nearly gapless cell's index can be a fifth from the others'. In plain r²SCAN this cell's gap is 0.25 eV at Γ, but 0.11 eV on the spectrum's mesh, so a gap at Γ overstates its band gap.", "check_against_measurements": {"summary": "Against measurements on chalcogenide films and glasses, this method's mean error, and its root-mean-square error in a change, were: density 3% low and 4% (32 cases, and 1 with no value); Young's modulus 14% low and 20% (32 cases); index 7% high and 11% (18 cases); dielectric constant κ 4% high and 24% (8 cases, and 2 with no value); Tauc gap 22% low and 29% (27 cases). Over amorphous materials of all sorts, they were 1% high and 2% for 50 bond lengths, and 1% high and 13% for 53 coordination numbers. Between like materials the Tauc gap did no better than predicting no change. There were too few cases to judge dielectric constant κ. No formation energy or thermal conductivity was compared. The check didn't have our DFT code's relaxation, spectra and levels, so the errors with those are untested.", "properties": {"density": {"bar": "met", "least_change_taken_as_resolved": "10%"}, "Young's modulus": {"bar": "missed, with an error in a change of 20%, against a bar of 13% and 44% for predicting no change", "least_change_taken_as_resolved": "22%"}, "refractive index": {"bar": "missed, with an error in a change of 11%, against a bar of 3.5% and 22% for predicting no change", "least_change_taken_as_resolved": "13%"}, "mean bond length": {"bar": "missed, with an error in a change of 2.7% among films, against a bar of 2% and 22% for predicting no change", "least_change_taken_as_resolved": "4%"}, "mean coordination number": {"bar": "missed, with an error in a change of 13% (15% among films), against a bar of 10% and 69% for predicting no change", "least_change_taken_as_resolved": "17%"}}, "failed": {"Tauc gap, between like materials": "an error in a change of 29%, against a bar of 9% and 24% for predicting no change"}}, "atoms_in_the_cell": {"Ge": 25, "S": 6, "Sb": 12, "Te": 53}, "density_g_per_cm3": 5.363, "youngs_modulus_gpa": null, "mean_coordination": 2.729, "mean_bond_length_angstrom": 2.705, "formation_energy_ev_per_atom": 0.013, "refractive_index": 4.312, "tauc_gap_ev": 0.498, "bulk_modulus_gpa": null, "shear_modulus_gpa": null, "hse06_gap_between_levels_at_gamma_ev": 0.415, "failures": ["It gave no response to a field. As VASP had left it, its gap in r²SCAN is under 0.25 eV, which is too narrow for a finite field."], "structure_from_the_learned_potential": {"cubic_cell_side_angstrom": 14.689, "positions_angstrom": {"Ge": [[6.708, 4.223, 0.012], [2.49, 1.335, 4.387], [12.477, 10.585, 6.657], [11.507, 11.589, 2.799], [14.271, 3.857, 13.52], [13.389, 12.526, 9.701], [5.288, 12.542, 5.617], [12.983, 0.136, 12.797], [2.842, 7.403, 0.013], [3.733, 3.571, 7.539], [12.41, 4.135, 10.525], [10.67, 7.994, 8.641], [10.693, 3.999, 7.371], [8.34, 12.507, 3.513], [14.207, 9.502, 8.014], [11.007, 1.766, 2.699], [3.951, 9.354, 3.12], [14.151, 13.994, 4.487], [6.607, 0.488, 9.694], [7.04, 11.914, 14.278], [3.207, 3.734, 13.899], [9.017, 8.812, 1.64], [1.213, 10.855, 0.031], [6.226, 3.683, 11.24], [1.254, 6.314, 10.944]], "S": [[6.183, 0.766, 7.51], [0.665, 8.359, 6.504], [10.198, 12.258, 4.687], [11.122, 9.16, 2.904], [9.179, 9.426, 9.503], [5.183, 2.639, 14.115]], "Sb": [[8.263, 10.231, 7.12], [8.454, 0.639, 6.491], [6.85, 7.198, 9.46], [4.526, 9.687, 12.463], [6.049, 5.654, 2.204], [3.936, 13.813, 13.669], [2.094, 5.213, 4.486], [13.985, 2.732, 6.356], [2.939, 9.338, 6.824], [12.602, 8.392, 0.954], [7.022, 12.693, 10.617], [10.18, 4.808, 0.434]], "Te": [[3.025, 5.114, 1.43], [4.11, 7.41, 5.028], [8.406, 2.066, 10.669], [2.755, 1.433, 8.719], [7.392, 0.21, 3.907], [5.738, 11.266, 8.055], [4.682, 11.643, 0.705], [4.21, 8.239, 10.025], [2.858, 11.418, 4.954], [8.942, 3.265, 5.582], [4.502, 2.86, 5.121], [12.436, 3.908, 1.926], [1.365, 1.901, 14.108], [0.151, 6.973, 13.397], [11.501, 12.632, 7.85], [11.918, 2.669, 12.789], [14.208, 0.204, 10.264], [1.413, 8.692, 2.147], [1.592, 5.046, 7.343], [8.543, 2.536, 0.769], [0.949, 11.418, 8.939], [14.586, 6.67, 3.416], [9.209, 12.217, 1.056], [7.252, 14.228, 13.092], [4.383, 1.359, 10.913], [13.757, 11.324, 4.472], [1.213, 13.051, 13.213], [12.574, 5.197, 6.028], [12.426, 11.259, 11.772], [12.145, 14.447, 1.301], [12.085, 0.85, 5.092], [10.912, 8.566, 6.077], [7.416, 9.931, 12.635], [10.345, 8.344, 13.98], [0.393, 3.757, 10.875], [11.953, 2.103, 8.739], [6.08, 4.495, 8.51], [13.034, 7.99, 9.784], [9.68, 5.618, 9.233], [1.051, 9.508, 12.421], [5.614, 8.113, 1.009], [3.41, 14.414, 2.657], [3.633, 5.598, 12.064], [13.265, 11.05, 0.349], [0.513, 2.883, 3.604], [8.987, 6.181, 2.652], [0.235, 14.206, 1.993], [6.741, 10.601, 4.277], [4.207, 12.324, 11.18], [1.306, 14.561, 6.274], [10.743, 13.385, 12.125], [7.205, 7.674, 6.714], [7.604, 5.659, 12.722]]}}, "structure_relaxed_by_dft": {"cubic_cell_side_angstrom": 14.687, "positions_angstrom": {"Ge": [[6.655, 4.142, 0.151], [2.56, 1.417, 4.454], [12.502, 10.571, 6.647], [11.674, 11.686, 2.762], [14.203, 3.877, 13.351], [13.253, 12.482, 9.743], [5.432, 12.454, 5.539], [12.926, 0.141, 12.936], [2.806, 7.377, 0.064], [3.77, 3.679, 7.552], [12.281, 4.078, 10.509], [10.692, 7.958, 8.601], [10.585, 3.93, 7.372], [8.371, 12.47, 3.422], [14.225, 9.535, 8.038], [11.088, 1.637, 2.759], [3.953, 9.472, 2.931], [14.35, 13.974, 4.529], [6.563, 0.558, 9.698], [7.068, 11.886, 14.215], [3.202, 3.752, 13.866], [8.988, 8.901, 1.509], [1.194, 10.714, 14.65], [6.313, 3.679, 11.408], [1.192, 6.305, 10.976]], "S": [[6.157, 0.798, 7.498], [0.717, 8.454, 6.507], [10.253, 12.414, 4.576], [11.067, 9.308, 2.842], [9.174, 9.404, 9.432], [5.134, 2.585, 14.143]], "Sb": [[8.345, 10.173, 7.064], [8.404, 0.608, 6.462], [6.863, 7.208, 9.394], [4.496, 9.62, 12.37], [5.955, 5.598, 2.316], [3.962, 13.843, 13.509], [2.1, 5.365, 4.514], [14.034, 2.717, 6.51], [2.966, 9.493, 6.79], [12.542, 8.383, 0.999], [6.99, 12.74, 10.527], [10.138, 4.808, 0.521]], "Te": [[3.011, 5.071, 1.467], [4.083, 7.612, 4.917], [8.453, 2.081, 10.647], [2.758, 1.534, 8.704], [7.337, 0.148, 3.88], [5.823, 11.233, 8.022], [4.708, 11.715, 0.649], [4.167, 8.2, 9.947], [2.946, 11.51, 4.851], [8.87, 3.224, 5.526], [4.57, 2.931, 5.126], [12.401, 3.825, 1.983], [1.305, 2.016, 14.154], [0.038, 6.818, 13.435], [11.503, 12.656, 7.78], [11.815, 2.632, 12.842], [14.047, 0.169, 10.392], [1.377, 8.681, 2.138], [1.725, 5.255, 7.39], [8.539, 2.522, 0.989], [0.894, 11.462, 9.044], [14.52, 6.692, 3.496], [9.24, 12.337, 0.957], [7.168, 14.236, 13.048], [4.342, 1.447, 10.942], [13.832, 11.305, 4.486], [1.164, 13.062, 13.356], [12.553, 5.121, 6.159], [12.045, 11.096, 11.62], [12.334, 14.384, 1.33], [12.242, 0.792, 5.156], [10.966, 8.521, 6.028], [7.396, 9.871, 12.584], [10.401, 8.264, 13.893], [0.293, 3.714, 10.742], [11.763, 2.019, 8.768], [6.116, 4.451, 8.639], [13.021, 8.063, 9.84], [9.653, 5.598, 9.239], [1.02, 9.33, 12.333], [5.589, 8.005, 1.0], [3.428, 14.547, 2.614], [3.647, 5.557, 12.003], [13.219, 11.032, 0.26], [0.511, 2.91, 3.772], [8.927, 6.323, 2.659], [0.516, 13.949, 1.992], [6.859, 10.471, 4.18], [4.203, 12.299, 11.083], [1.507, 14.556, 6.36], [10.72, 13.389, 12.251], [7.25, 7.628, 6.658], [7.618, 5.652, 12.929]]}}, "structure_as_vasp_had_left_it": {"cubic_cell_side_angstrom": 14.692, "positions_angstrom": {"Ge": [[6.652, 4.133, 0.174], [2.57, 1.432, 4.455], [12.508, 10.571, 6.645], [11.678, 11.692, 2.763], [14.197, 3.885, 13.342], [13.247, 12.483, 9.745], [5.455, 12.456, 5.538], [12.924, 0.127, 12.955], [2.803, 7.378, 0.06], [3.785, 3.694, 7.554], [12.259, 4.08, 10.517], [10.704, 7.954, 8.605], [10.579, 3.925, 7.373], [8.374, 12.468, 3.414], [14.235, 9.54, 8.04], [11.1, 1.66, 2.775], [3.978, 9.485, 2.923], [14.373, 13.983, 4.532], [6.566, 0.549, 9.702], [7.062, 11.88, 14.216], [3.196, 3.757, 13.869], [8.988, 8.905, 1.506], [1.195, 10.724, 14.654], [6.299, 3.677, 11.433], [1.185, 6.316, 10.977]], "S": [[6.159, 0.798, 7.498], [0.733, 8.465, 6.506], [10.253, 12.424, 4.581], [11.069, 9.309, 2.848], [9.182, 9.405, 9.43], [5.129, 2.581, 14.146]], "Sb": [[8.368, 10.168, 7.058], [8.407, 0.607, 6.455], [6.875, 7.213, 9.397], [4.48, 9.609, 12.368], [5.953, 5.604, 2.339], [3.962, 13.856, 13.496], [2.107, 5.379, 4.517], [14.043, 2.716, 6.538], [2.978, 9.522, 6.795], [12.555, 8.382, 1.012], [6.996, 12.727, 10.53], [10.131, 4.818, 0.518]], "Te": [[3.01, 5.07, 1.475], [4.096, 7.624, 4.923], [8.451, 2.079, 10.663], [2.756, 1.552, 8.704], [7.326, 0.141, 3.872], [5.836, 11.22, 8.026], [4.69, 11.709, 0.633], [4.158, 8.188, 9.932], [2.959, 11.53, 4.834], [8.86, 3.232, 5.518], [4.585, 2.95, 5.122], [12.414, 3.847, 1.987], [1.29, 2.026, 14.157], [0.029, 6.813, 13.446], [11.494, 12.653, 7.78], [11.809, 2.631, 12.86], [14.04, 0.17, 10.393], [1.385, 8.695, 2.138], [1.737, 5.272, 7.399], [8.544, 2.514, 1.006], [0.894, 11.475, 9.044], [14.522, 6.706, 3.499], [9.246, 12.33, 0.947], [7.161, 14.238, 13.056], [4.339, 1.44, 10.949], [13.844, 11.308, 4.484], [1.15, 13.073, 13.349], [12.558, 5.123, 6.175], [12.037, 11.086, 11.619], [12.337, 14.403, 1.335], [12.26, 0.789, 5.173], [10.976, 8.512, 6.024], [7.4, 9.87, 12.579], [10.415, 8.244, 13.901], [0.277, 3.722, 10.729], [11.756, 2.009, 8.773], [6.134, 4.449, 8.648], [13.036, 8.061, 9.848], [9.653, 5.595, 9.253], [1.032, 9.332, 12.334], [5.596, 7.999, 0.988], [3.428, 14.575, 2.599], [3.649, 5.564, 12.002], [13.221, 11.04, 0.262], [0.509, 2.921, 3.79], [8.923, 6.328, 2.674], [0.516, 13.957, 1.981], [6.868, 10.458, 4.172], [4.197, 12.294, 11.074], [1.53, 14.566, 6.368], [10.71, 13.384, 12.252], [7.266, 7.618, 6.652], [7.624, 5.648, 12.961]]}}, "notes_on_the_results": {"why_null": "Values of youngs_modulus_gpa, bulk_modulus_gpa and shear_modulus_gpa that aren't known to be sound are left out."}, "run_times": ["melt and quench on a learned NEP in LAMMPS, and an anneal on PET-MAD-S 1.6, 6 runs (96 to 104 atoms): 1,184 to 1,443 s each on 4 vCPUs (AMD EPYC).", "r²SCAN+rVV10 relaxation in our DFT code, 6 runs (96 to 104 atoms): 100 to 283 s each on 8 vCPUs (AMD EPYC, Intel Xeon).", "r²SCAN optical spectrum and HSE06 levels in our DFT code, 6 runs (96 to 104 atoms): 128 to 231 s each on 16 vCPUs (AMD EPYC, Intel Xeon)."]}